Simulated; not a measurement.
{"formula": "AgAl3", "space_group": "R-3m", "property": "plasma frequency and Fermi velocity", "method": {"name": "r²SCAN", "program": "The DFT code and BoltzTraP2 26.3.1", "known_error": "In our tests on 28 metals, its plasma frequencies missed the measured ones by 13% in the median and were mostly too high, most of all in the magnets Fe and FeSn, at 1.7 and 2.6 times the measured."}, "notes": ["BoltzTraP2 interpolated the bands from 910 irreducible k-points. The sums over the Fermi surface are at 300 K, without spin–orbit coupling. The plasma frequency is Drude's, unscreened. All electrons are taken to have one mean free path λ, which isn't calculated. Correlations that make electrons heavier are left out."], "structure": {"cell": {"a": 2.884, "c": 27.134}, "sites": [["Ag", "3a", 0, 0, 0], ["Al", "3b", 0, 0, 0.5], ["Al", "6c", 0, 0, 0.2498]], "relaxed_in": "r²SCAN", "starting_structure": "a calculated one from the Alexandria database"}, "values": {"plasma_frequency_eV": 9.18, "rms_fermi_velocity_1e5_m_per_s": 12.7, "resistivity_times_mean_free_path_1e-16_ohm_m2": 7.84, "lowest_plasma_frequency_eV": 9.0, "highest_plasma_frequency_eV": 9.54, "resistivity_times_mean_free_path_along_best_axis_1e-16_ohm_m2": 7.42, "resistivity_times_mean_free_path_along_worst_axis_1e-16_ohm_m2": 8.08}, "ground_state": {"method": "r²SCAN", "program": "dft", "energy_above_hull_meV_per_atom": 16, "magnetic_order": "none"}, "notes_on_the_results": {"notes": ["The plasma frequency is 9.00 eV in the ab plane and 9.54 along c, with a root mean square of 9.18. On their own k-mesh, these sums have 0.32 states per eV and atom at the Fermi level.", "The resistivity times λ is 8.08 × 10⁻¹⁶ Ω m² in the ab plane and 7.42 along c, with a harmonic mean of 7.84.", "The remaining notes are on the crystal's structure and ground state.", "Another structure of this formula, one from Alexandria in space group Pmmn, lies 10 meV per atom below the crystal."]}, "run_times": {"this_property": ["r²SCAN single point with band energies, 4 runs (4 atoms, 784 k-points): from 6 s (bands at 320 k-points) to 12 s (bands at 338 k-points) on 4 vCPUs, summing to 37 s.", "r²SCAN single point with band energies (4 atoms, 784 k-points, bands at 910 k-points): 3 s on 16 vCPUs (AMD EPYC).", "BoltzTraP2, band interpolation and Boltzmann transport, 3 runs (4 atoms): from 8 s (3 bands, 130 irreducible k-points) to 11 s (4 bands, 910 irreducible k-points) on 4 vCPUs (Intel Xeon), summing to 29 s.", "Together these used 5.2 vCPU-minutes."]}}